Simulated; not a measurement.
{"subject": "Diffusion of one Os adatom on θ-TaN(0001), with a full layer of NH in the places of the next N", "series": ["Adatoms on θ-TaN(0001), with a full layer of NH in the places of the next N, in which the adatom changes"], "substrate": "The cell has Ta₄₈H₁₂N₄₈ and one adatom, in 10.15 × 10.15 Å at 120°, and is 26.4 Å high. The slab was cut from the bulk crystal, with 7 atomic layers, and Ta outermost on both sides before its top was covered. The lowest 3 are held at the bulk's places. Its lattice constants are r²SCAN+rVV10's. θ-TaN has the structure of WC, and isn't the usual hexagonal phase, ε. Barrier films are mostly cubic or amorphous. The full, ordered layer is an idealised ending. The clean slab was relaxed in each semilocal method, also from one random shake, which found nothing lower by over 0.02 eV.", "method": {"rev-vdW-DF2": "Plane-wave PAW in the DFT code, with a cutoff of 510 eV (the middle of a smooth one), 3 × 3 k-points centred on Γ, Gaussian smearing of 0.15 eV extrapolated to zero, and a dipole correction. Spin is collinear, with a free moment. Each site and saddle is converged to 0.03 eV/Å on DFT's own forces, and each saddle's DFT curvature along its path is negative or nearly zero, unless a doubt says otherwise. Forces had an SCF tolerance of 1e-6 eV an atom, which is looser than the default. Each energy had the default, and the program's search for lower electronic states. In a magnetic slab that search keeps the order of the slab's moments.", "r²SCAN+rVV10": "Converged in the same way in the same cell, with a cutoff of 570 eV. rev-vdW-DF2's points didn't give its barriers, so it had a search of its own, from those paths.", "RPBE": "Converged in the same way in the same cell, with a cutoff of 510 eV. Its points began at rev-vdW-DF2's, and it had no search of its own for other sites or paths.", "search": "The learned potential PET-MAD-S v1.6.0 and then PET-OMat-S v1.0.0, corrected to this case's 244 rev-vdW-DF2 points, proposed the structures. From 6 unlike places it found 9 sites and traced 64 paths between sites. Exchange with the surface's atoms isn't covered. Every energy here is DFT's, but which sites a saddle joins, and the stability of each point in other directions, rest on that corrected potential. Two uncorrected potentials also relaxed starts on and between the surface's caps. DFT tried 2 proposals of theirs, which gave no site under the lowest until then.", "left_out": "The energies have no zero-point or thermal part, and no spin–orbit coupling. The cell is neutral, and the surface has no defects but those named."}, "known_errors": ["Against 87 measured barriers on flat faces, mostly of metals, r²SCAN+rVV10's median error is 26% (0.08 eV), more often too high than too low, which misses our mark of 20%. Between cases that share an adatom or a substrate and differ by over 0.1 eV, it has the right order in 169 of 186 pairs, with a mean error of 47% of the mean difference. The measurements have errors too, and those of different laboratories sometimes differ severalfold. Only 9 of them aren't on metals (Ge(001), Si(001), TiO2(110), graphene), and there the median error is 31% (0.09 eV), or 26% in PBEsol.", "Against 26 measured adsorption energies of metal atoms, nearly all on metals, r²SCAN+rVV10's median error is 26% (0.53 eV; always guessing the measured median gives 15%), and it binds too strongly in 21. That misses our mark of 10%.", "A harder search from other starts, begun on another potential, was made for 19 random cases of this sort (4 slower ones, on the less symmetric faces above all, had not ended, and may do worse). It changed 1 of 18 barriers by over 0.03 eV (+0.12 eV), and 3 more had a value in only one of the searches. Rearranged structures are only met by chance, and it met one over 0.1 eV below the usual search's lowest in 4 of those cases. In one its lowest site was 0.1 eV (3%) lower.", "Thicker or wider slabs of this sort weren't tried with an adatom."], "meanings": "An adsorption energy is from the clean slab and the free atom, and is negative where the atom binds. A barrier for hopping is the highest saddle on the lowest route that was found from the adatom's lowest site to a copy of it, less that site's energy. A structure counts as rearranged, and not as a site, if an atom of the slab has left its place, or if the adatom lies over 2 Å below where it would touch the slab from above (by covalent radii). Hydrogen isn't counted in that height, and at a site the hydrogens may have turned, and one may have left its atom, by up to 4.2 Å.", "doubts": ["Some of these results are doubtful; see the notes after them."], "energies_eV": {"barrier for hopping, in the easiest direction": {"rev-vdW-DF2": 1.419, "RPBE": 1.255}, "adsorption energy": {"rev-vdW-DF2": -4.675, "r²SCAN+rVV10": -4.406, "RPBE": -3.551}, "adsorption energy in the rearranged structure": {"rev-vdW-DF2": -6.74}}, "not_found": ["r²SCAN+rVV10 has no barrier for hopping in the easiest direction, as its search ended with no route whose site and highest saddle it had both matched to converged ones."], "agreement_between_methods": ["The barrier for hopping spans 0.164 eV among these 2 methods, or 12% of their mean size.", "The adsorption energy spans 1.124 eV among these 3 methods, or 27% of their mean size.", "They agree on the sign of each energy that more than one of them gives."], "routes_in_rev-vdW-DF2": {"barrier for hopping, in the easiest direction": "Routes of this height span the whole plane. On the corrected potential one of them has 10 moves, of 1.2, 0.1, 0.1, 0.1, 0.5, 0.1, 0.1, 1.2, 0.2 and 0.2 Å, and advances by (2.6, 1.5) Å. A move of under 0.3 Å is the surface's own rearrangement, such as a dimer's flip. At its highest saddle it is mostly the surface's atoms that move."}, "sites_and_saddles_in_rev-vdW-DF2": {"lowest site": {"nearest_neighbours_A": "1 H at 1.68, 1 N at 1.87, 1 N at 1.97, 1 N at 2.03, 1 H at 2.55, 1 Ta at 2.55, 1 H at 2.57, 1 Ta at 2.75, 1 Ta at 2.80", "height_over_the_clean_slab's_outermost_atom_A": -0.19, "most_displaced_atom_of_the_slab": "H, by 1.86 Å, with its neighbours 1 Os at 1.68 Å", "adatom's_Bader_charge_e": 0.74, "adatom's_Hirshfeld_moment_muB": 0.0, "change_in_the_work_function_eV": 0.27, "atoms_around_the_adatom_A": "Os 0.00 0.00 0.00; H 0.53 -0.89 1.32; N -1.14 -1.32 -0.66; N 1.84 0.52 -0.48; N -0.89 1.69 -0.67; H -1.26 2.21 0.15; Ta 0.80 -1.24 -2.08; H 2.40 0.86 0.32; Ta -1.81 0.28 -2.05; Ta 0.80 1.78 -2.01; H 1.60 -2.64 0.18; N 1.64 -2.69 -0.83; H -3.46 0.25 0.20; N -3.49 0.28 -0.82; H 1.63 3.26 0.22; N 1.63 3.25 -0.80; Ta -1.74 -2.65 -2.05; N -0.90 -1.19 -3.54; N 1.62 0.26 -3.52; Ta 3.32 0.26 -2.05; N -0.91 1.72 -3.53; H -0.91 -4.08 0.19"}, "saddle of the hop": {"energy_over_the_lowest_site_eV": 1.419, "nearest_neighbours_A": "1 H at 1.67, 1 H at 1.70, 1 N at 1.91, 1 N at 2.05, 1 N at 2.30, 1 H at 2.55, 1 Ta at 2.69", "height_over_the_clean_slab's_outermost_atom_A": 0.32, "most_displaced_atom_of_the_slab": "H, by 2.03 Å, with its neighbours 1 Os at 1.67 Å", "adatom's_Bader_charge_e": 0.87, "adatom's_Hirshfeld_moment_muB": 0.0, "change_in_the_work_function_eV": 0.74, "adatom's_rough_share_of_the_motion_along_the_path": 0.04, "atoms_around_the_adatom_A": "Os 0.00 0.00 0.00; H -0.63 -0.93 1.23; H 0.88 1.46 0.04; N -1.36 0.14 -1.33; N 1.04 -1.32 -1.17; N 1.09 1.52 -1.35; H 1.87 -1.63 -0.61; Ta 0.33 0.10 -2.67; H -1.38 -2.80 -0.31; H -1.39 3.06 -0.30; N -1.40 -2.83 -1.33; N -1.39 3.06 -1.32; Ta -2.22 -1.34 -2.57; H 3.71 0.14 -0.31; Ta -2.23 1.58 -2.56; Ta 0.29 -2.82 -2.57; N 3.69 0.11 -1.33; Ta 0.30 3.04 -2.56; Ta 2.85 -1.34 -2.59; Ta 2.81 1.58 -2.56; H -3.89 -1.34 -0.32"}, "other site 1": {"energy_over_the_lowest_site_eV": 0.027, "nearest_neighbours_A": "1 H at 1.69, 1 N at 1.86, 2 N at 1.95, 2 H at 2.57, 2 Ta at 2.67, 1 Ta at 2.69", "height_over_the_clean_slab's_outermost_atom_A": -0.2, "most_displaced_atom_of_the_slab": "H, by 2.72 Å, with its neighbours 1 Os at 1.69 Å", "adatom's_Bader_charge_e": 0.79, "adatom's_Hirshfeld_moment_muB": 0.0, "change_in_the_work_function_eV": 0.46, "atoms_around_the_adatom_A": "Os 0.00 0.00 0.00; H 0.40 0.69 1.48; N -0.85 -1.48 -0.74; N 1.87 0.02 -0.57; N -0.91 1.63 -0.57; H -1.27 2.23 0.19; H 2.56 0.01 0.19; Ta -1.70 0.09 -2.05; Ta 0.93 -1.43 -2.05; Ta 0.91 1.57 -1.99; H -3.37 0.08 0.20; H 1.75 -2.88 0.20; N -3.39 0.08 -0.82; N 1.77 -2.89 -0.82; H 1.74 3.02 0.23; N 1.75 3.03 -0.79; N -0.79 -1.37 -3.52; Ta -1.64 -2.85 -2.05; N -0.80 1.54 -3.51; N 1.74 0.08 -3.51; Ta -1.66 3.03 -2.08; Ta 3.45 0.08 -2.08"}, "other site 2": {"energy_over_the_lowest_site_eV": 1.136, "nearest_neighbours_A": "1 H at 1.68, 1 N at 1.88, 1 N at 2.03, 1 N at 2.19, 1 H at 2.50, 1 H at 2.53, 1 Ta at 2.65", "height_over_the_clean_slab's_outermost_atom_A": 0.3, "most_displaced_atom_of_the_slab": "H, by 2.14 Å, with its neighbours 1 Os at 1.68 Å", "adatom's_Bader_charge_e": 0.91, "adatom's_Hirshfeld_moment_muB": 0.25, "cell's_moment_muB": 0.44, "change_in_the_work_function_eV": 0.64, "atoms_around_the_adatom_A": "Os 0.00 0.00 0.00; H 1.13 0.09 1.24; N 0.57 -1.28 -1.25; N 0.56 1.60 -1.12; N -1.82 0.21 -1.19; H 1.41 1.97 -0.64; H -2.44 -0.35 -0.58; Ta -0.23 0.18 -2.63; H 3.13 0.15 -0.29; H -1.95 -2.79 -0.28; N 3.17 0.17 -1.31; N -1.94 -2.77 -1.30; H -1.92 3.08 -0.29; Ta 2.30 -1.28 -2.54; Ta -0.23 -2.75 -2.52; Ta 2.33 1.62 -2.57; N -1.93 3.11 -1.31; Ta -2.76 -1.32 -2.57; Ta -0.24 3.09 -2.54; Ta -2.75 1.63 -2.55; H 3.13 -2.73 -0.29"}, "other site 3": {"energy_over_the_lowest_site_eV": 1.175, "nearest_neighbours_A": "1 H at 1.68, 1 N at 1.89, 1 N at 2.04, 1 N at 2.25, 1 H at 2.54, 1 H at 2.58, 1 Ta at 2.69", "height_over_the_clean_slab's_outermost_atom_A": 0.33, "most_displaced_atom_of_the_slab": "H, by 2.05 Å, with its neighbours 1 Os at 1.68 Å", "adatom's_Bader_charge_e": 0.87, "adatom's_Hirshfeld_moment_muB": 0.0, "change_in_the_work_function_eV": 0.63, "atoms_around_the_adatom_A": "Os 0.00 0.00 0.00; H 1.14 0.04 1.23; N 0.49 1.23 -1.35; N 0.60 -1.57 -1.16; N -1.88 -0.16 -1.23; H 0.35 -2.44 -0.62; H -2.43 -0.70 -0.54; Ta -0.32 -0.28 -2.66; H 3.03 -0.23 -0.33; H -2.01 2.69 -0.31; N 3.10 -0.23 -1.35; Ta 2.22 1.21 -2.59; N -2.01 2.72 -1.34; Ta -0.31 2.69 -2.57; Ta 2.24 -1.69 -2.57; H -2.04 -3.22 -0.31; N -2.00 -3.17 -1.33; Ta -2.84 1.24 -2.57; H 3.05 2.64 -0.33; Ta -0.32 -3.17 -2.59; H 0.51 4.14 -0.33"}, "rearranged structure": {"energy_over_the_lowest_site_eV": -2.064, "nearest_neighbours_A": "3 H at 1.66, 3 N at 2.00, 3 Ta at 2.77", "height_over_the_clean_slab's_outermost_atom_A": -0.07, "most_displaced_atom_of_the_slab": "H, by 1.87 Å, with its neighbours 1 Os at 1.66 Å", "adatom's_Bader_charge_e": 1.14, "adatom's_Hirshfeld_moment_muB": 0.0, "change_in_the_work_function_eV": 1.22, "atoms_around_the_adatom_A": "Os 0.00 0.00 0.00; H 0.58 -1.01 1.18; H 0.58 1.01 1.19; H -1.16 0.00 1.19; N 1.76 0.00 -0.94; N -0.88 -1.53 -0.94; N -0.88 1.53 -0.94; Ta 0.84 1.46 -2.20; Ta -1.69 0.00 -2.20; Ta 0.84 -1.46 -2.20; H 1.64 2.85 0.06; H 1.64 -2.85 0.06; H -3.29 0.00 0.06; N 1.70 2.95 -0.96; N 1.70 -2.95 -0.96; N -3.41 0.00 -0.96; Ta 3.37 0.00 -2.15; Ta -1.69 -2.92 -2.15; Ta -1.69 2.92 -2.15; N 1.67 0.00 -3.70; N -0.83 1.44 -3.70; N -0.83 -1.44 -3.70"}}, "in_the_other_searches": {"r²SCAN+rVV10": {"lowest site": {"nearest_neighbours_A": "1 H at 1.67, 1 N at 1.85, 2 N at 1.95, 2 H at 2.56, 2 Ta at 2.66, 1 Ta at 2.72", "size_of_the_adatom's_moment_muB": 0.38}}}, "clean_surface": {"work_function_eV": {"rev-vdW-DF2": 3.18, "r²SCAN+rVV10": 2.89, "RPBE": 2.87}, "top_layer's_d_band_centre_from_the_Fermi_level_eV": {"rev-vdW-DF2": {"Ta": 2.07}}, "largest_Hirshfeld_moment_of_an_atom_muB": {"rev-vdW-DF2": 0.0, "r²SCAN+rVV10": 0.32, "RPBE": 0.0}}, "free_atom": {"moment_muB": {"rev-vdW-DF2": 4.0, "r²SCAN+rVV10": 4.0, "RPBE": 4.0}}, "notes_on_the_results": {"doubts": ["The search in rev-vdW-DF2 ended with a site or path that DFT hadn't converged and that might change a barrier.", "rev-vdW-DF2 converged on a lower saddle than the one given, which the search's last paths don't include, so it may have missed a lower route.", "rev-vdW-DF2 converged on a lower minimum than the one given, which the search's last paths don't include, so it may have missed a lower site.", "The search met a structure in which the atom has gone beneath the surface, or displaced or reacted with its atoms, and which is 2.06 eV lower in rev-vdW-DF2 and 2.06 eV lower in r²SCAN+rVV10. So any barriers are those of a metastable adatom, and the barrier to that structure, which wasn't calculated, may be lower.", "In rev-vdW-DF2 a path between sites that is lower than the hop leads down into a rearranged structure, on the corrected potential. It wasn't counted as a hop, so the atom may well sink or react before it hops, and no rates are given.", "At the lowest site one N–H bond has gone from 1.02 to 2.63 Å, with that H 1.68 Å from the adatom. So the adsorption energy includes a partial or whole reaction with the surface, and a hop may break and remake such bonds. Routes on which the atom carries that H away weren't counted, and may be far easier.", "For the clean slab, the program warned in r²SCAN+rVV10 that a lower magnetic order may exist.", "For the lowest site and rearranged structure, the program warned in r²SCAN+rVV10 that it couldn't confirm the electronic state as the lowest.", "The clean slab is magnetic in r²SCAN+rVV10 (up to 0.32 μB on an atom), but not in rev-vdW-DF2 and RPBE. That magnetism may be an error of the functional, which its values then carry."]}, "run_times": ["r²SCAN+rVV10 relaxation of a clean slab (108 atoms): 7,607 s on 16 vCPUs (AMD EPYC).", "rev-vdW-DF2 relaxation of a clean slab, 2 runs (108 atoms): 105 to 492 s each on 16 vCPUs (AMD EPYC).", "search for sites and paths on the learned potential PET-MAD-S v1.6.0 (109 atoms): 1,436 s on 8 vCPUs (AMD EPYC).", "rev-vdW-DF2 single points that steer the search in the DFT code, 37 runs (109 atoms): 14 to 36 s each on one H100.", "search for sites and paths on the learned potential PET-OMat-S v1.0.0, corrected to the DFT points so far, 3 runs (109 atoms): 1,254 to 2,069 s each on 8 vCPUs (AMD EPYC).", "rev-vdW-DF2 points that settle a minimum, and its search for lower states, in the DFT code, 8 runs (109 atoms): 56 to 95 s each on one H100.", "rev-vdW-DF2 points that settle a saddle, and its search for lower states, in the DFT code, 29 runs (109 atoms): 47 to 359 s each on one H100.", "search for sites between the caps, on the learned potential PET-MAD-S v1.6.0 (109 atoms): 134 s on 16 vCPUs (AMD EPYC).", "search for sites between the caps, on the learned potential PET-OMat-S v1.0.0 (109 atoms): 48 s on 16 vCPUs (AMD EPYC).", "search for sites and paths on the learned potential PET-OMat-S v1.0.0, corrected to the DFT points so far, 18 runs (109 atoms): 1,549 to 12,613 s each on 16 vCPUs (AMD EPYC, Intel Xeon).", "rev-vdW-DF2 single point of a clean slab, with the search for lower states, in the DFT code (108 atoms): 520 s on 16 vCPUs (AMD EPYC).", "rev-vdW-DF2 states of a free atom in the DFT code (1 atoms): 53 s on 8 vCPUs (AMD EPYC).", "r²SCAN+rVV10 single point of a clean slab, with the search for lower states, in the DFT code (108 atoms): 7,836 s on 16 vCPUs (AMD EPYC).", "r²SCAN+rVV10 states of a free atom in the DFT code (1 atoms): 363 s on 8 vCPUs (AMD EPYC).", "r²SCAN+rVV10 points that settle a minimum, and its search for lower states, in the DFT code, 4 runs (109 atoms): 201 to 222 s each on one H100.", "r²SCAN+rVV10 points that settle a saddle, and its search for lower states, in the DFT code, 8 runs (109 atoms): 165 to 651 s each on one H100.", "r²SCAN+rVV10 single points that steer the search in the DFT code, 24 runs (109 atoms): 52 to 107 s each on one H100.", "RPBE relaxation of a clean slab, 2 runs (108 atoms): 105 to 1,161 s each on 16 vCPUs (AMD EPYC).", "RPBE single point of a clean slab, with the search for lower states, in the DFT code (108 atoms): 1,010 s on 16 vCPUs (AMD EPYC).", "RPBE states of a free atom in the DFT code (1 atoms): 70 s on 8 vCPUs (AMD EPYC).", "RPBE points that settle a minimum, and its search for lower states, in the DFT code, 2 runs (109 atoms): 78 to 85 s each on one H100.", "RPBE points that settle a saddle, and its search for lower states, in the DFT code (109 atoms): 82 s on one H100."]}